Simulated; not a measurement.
{"formula": "SrZnP2", "space_group": "Pnma", "property": "orbital make-up of the electronic states", "method": {"name": "r²SCAN, with Löwdin's projections of the states", "program": "our DFT code", "known_error": "In our tests on 61 crystals, our DFT code and VASP agreed within 0.05 eV on a centre and 1 point on a share nine times in ten, but another choice of orbitals often changes a share by 10 to 60% of itself, and typically moves a centre by 0.1 eV, or by 0.3 for an early metal's d and 0.7 for a metal's p."}, "notes": ["Our DFT code projects the states on free atoms' orbitals, made orthogonal by Löwdin's method, and our own script averages over energy, so counts and shares are approximate.", "A shell's centre is the mean energy of the middle 80% of its filled states, over all its element's atoms, and its marks are the means around their 10% and 90% points. Its count includes its share of the bonds, so a formally empty shell has one too.", "In our tests against measurement (in arXiv:1505.05245 and arXiv:2007.11150), r²SCAN put the d states of Zn and Cd 1.6 to 3.2 eV too high.", "Energies are from the Fermi level, and states are counted down to −17 eV. A shell may have gaps between its marks, so its centre is a mean and needn't be a level. Weight in a distant band can pull a mark far out, and the centre too.", "Densities of states are of both spins, and are converged to about 5%, except beside narrow peaks and in dips. Those at the Fermi level are averaged over about 0.1 eV, so beside a steep edge they take in its tail.", "The rest of the states lies in shells that aren't named, such as most elements' outer s, or in no orbital, as between the atoms. Most metals' empty p shells aren't projected on, so their neighbours' counts and shares take in part of that weight.", "The empty d shell of Sr is projected on for the shares, and not for the counts.", "The d shell of Sr is wide enough to take in part of the neighbours' states, so its weight at the Fermi level can be too high."], "caution": "The crystal's structure or ground state is in some doubt; see the notes after the results.", "values": {"filled_shells": {"Zn 3d": {"electrons_per_atom": 10.0, "centre_eV": -7.98, "lower_mark_eV": -8.4, "upper_mark_eV": -7.5}, "P 3p": {"electrons_per_atom": 4.3, "centre_eV": -3.06, "lower_mark_eV": -6.5, "upper_mark_eV": -1.1}}, "states_at_the_fermi_level_per_eV_per_atom": 0.067, "mean_states_per_eV_per_atom_in_ranges_from_the_fermi_level": {"−1.5 to 0 eV": 0.28, "−0.3 to 0 eV": 0.16, "0 to 0.3 eV": 0.027, "0 to 1.5 eV": 0.096}, "shares_at_the_fermi_level_percent": {"P 3p": 57, "Sr 4d": 37, "the rest": 6}, "states_at_the_fermi_level_per_eV_per_atom_of_its_element": {"Sr 4d": 0.099, "Zn 3d": 0.001, "P 3p": 0.077}}, "structure": {"cell": {"a": 21.731, "b": 3.856, "c": 4.02}, "sites": [["Sr", "4c", 0.1098, 0.25, 0.189], ["Zn", "4c", 0.2502, 0.25, 0.6878], ["P", "4c", 0.0029, 0.25, 0.6738], ["P", "4c", 0.3179, 0.25, 0.1878]], "relaxed_in": "r²SCAN", "starting_structure": "a calculated one from the Alexandria database"}, "ground_state": {"method": "r²SCAN", "program": "our DFT code", "energy_above_hull_meV_per_atom": 78, "magnetic_order": "none"}, "notes_on_the_results": {"notes": ["Within 1.5 eV of the Fermi level the density of states, per eV and atom and averaged over about 0.1 eV, is highest (0.51) at the lower end of that range. Within 1.5 eV of the Fermi level it is lowest (0.027) at +0.15 eV.", "The remaining notes are on the crystal's structure and ground state.", "The ground state's bands, in r²SCAN, touch or overlap only slightly, and that functional can close a real gap."]}, "run_times": {"this_property": ["Our DFT code, r²SCAN single point with density of states, 2 runs (16 atoms, 168 k-points, 816-point k-mesh for the density of states): 32 to 34 s each on 16 vCPUs (AMD EPYC).", "Of these, the runs added for the analysis of the shells (methods run: r²SCAN) used 9.1 vCPU-minutes.", "Of these, the runs added for the analysis of the Fermi level (methods run: r²SCAN) used 8.5 vCPU-minutes.", "A calculation may also rest on runs that weren't added for it."]}}